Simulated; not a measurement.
{"formula": "BaSnS3", "space_group": "Pnma", "property": "surface energy and band edges", "of": {"face": "(1 1 2)", "termination": "2 S, with 2 S at 0.16 Å and Sn at 0.53 Å beneath it as cut"}, "method": {"name": "r²SCAN+rVV10 on a slab, with HSE06 for the band edges that are marked so", "program": "dft", "known_error": "In our tests on ten faces, ionisation energies were on average 0.4 eV off in HSE06 and 0.8 in r²SCAN, and up to 1.1 and 1.7 too low (MgO), and seven faces' affinities 0.3 and 0.4 eV off on average, and up to 0.9 and 1.2; the surface energy is untested."}, "notes": ["The band edges are the crystal's own, and leave out the face's states in the gap.", "The cut parts a slightly buckled plane of atoms, and a face that ends in the whole plane can have very different values.", "The cut breaks 11.8 Ba–S (3.17 to 3.53 Å) and 5.3 Sn–S (2.60 to 2.66 Å) bonds per nm², for the two new faces together.", "The slab is bare and stoichiometric. A learned potential (PET-OMat) chose its cut and starting positions, from which r²SCAN+rVV10 relaxed it, with its middle held. A reconstruction may have been missed.", "The values leave out spin–orbit coupling.", "The remaining notes are on the crystal's structure and ground state.", "The gap in r²SCAN+rVV10 is typically 20 to 30% too narrow, by our tests."], "values": {"surface_energy_J_per_m2": 0.57, "ionisation_energy_eV": 5.54, "electron_affinity_eV": 4.39, "ionisation_energy_hse06_eV": 5.88, "electron_affinity_hse06_eV": 4.19, "gap_at_face_eV": 0.9, "filled_surface_states_above_valence_top_eV": 0.25, "tensile_surface_stress_averaged_over_directions_N_per_m": 0.3, "outer_atoms_move_out_from_slab_middle_A": {"S": {"least": -0.11, "greatest": 0.1}}}, "structure": {"cell": {"a": 8.533, "b": 3.933, "c": 14.56}, "sites": [["Ba", "4c", 0.0775, 0.25, 0.174], ["Sn", "4c", 0.3322, 0.25, 0.9427], ["S", "4c", 0.21, 0.25, 0.7903], ["S", "4c", 0.3387, 0.25, 0.5025], ["S", "4c", 0.4719, 0.25, 0.1011]], "relaxed_in": "r²SCAN+rVV10", "starting_structure": "a calculated one from the Materials Project", "slab": {"atoms": 120, "thickness_A": 19.2, "surface_cell": {"a": 9.4, "b": 16.55, "gamma": 78.5}}}, "ground_state": {"method": "r²SCAN+rVV10", "program": "dft", "energy_above_hull_meV_per_atom": 0, "magnetic_order": "none"}, "notes_on_the_results": {"notes": ["Another cut of this face gives 0.62 J/m²."]}, "run_times": {"this_property": ["The learned potential PET-OMat, first guess at the structure, which DFT may not use (20 atoms): 8 s on 4 vCPUs (Intel Xeon).", "The learned potential PET-OMat, screening and relaxations of candidate slabs, 3 runs (at most 128 atoms): from 33 s (1 face) to 6.7 min (15 faces) on 16 vCPUs, summing to 8.7 min.", "r²SCAN+rVV10 relaxation in a fixed cell (60 atoms, 4 k-points, cell with vacuum, 7 steps): 5 s on one H100 GPU.", "r²SCAN+rVV10 relaxation in a fixed cell, 9 runs (cell with vacuum): from 16 s (20 atoms, 10 k-points, 5 steps) to 3.5 min (100 atoms, 4 k-points, 11 steps) on 16 vCPUs (AMD EPYC), summing to 13 min.", "r²SCAN+rVV10 single point, 14 runs: from 9 s (20 atoms, 18 k-points, cell with vacuum) to 2.0 min (120 atoms, 6 k-points, cell with vacuum) on 16 vCPUs (AMD EPYC), summing to 9.6 min.", "r²SCAN+rVV10 single point, 5 runs: from 18 s (20 atoms, 36 k-points) to 1.7 min (60 atoms, 6 k-points, cell with vacuum) on 4 vCPUs, summing to 3.5 min.", "r²SCAN+rVV10 single point with band energies, 5 runs (cell with vacuum): from 45 s (40 atoms, 18 k-points, bands at 26 k-points) to 3.7 min (120 atoms, 6 k-points, bands at 14 k-points) on 16 vCPUs (AMD EPYC), summing to 13 min.", "r²SCAN+rVV10 single point with band energies, 2 runs (20 atoms, bands at 1 k-point): 17 s (24 k-points) and 19 s (32 k-points) on 4 vCPUs (AMD EPYC).", "HSE06 single point with band energies (20 atoms, 32 k-points, bands at 4 k-points): 47 s on 32 vCPUs (Intel Xeon).", "HSE06 single point, 4 runs (2 k-points, cell with vacuum): from 26 min (60 atoms) to 35 min (80 atoms) on 32 vCPUs, summing to 2.1 h.", "HSE06 single point (20 atoms, 8 k-points, cell with vacuum): 3.1 min on 16 vCPUs (AMD EPYC).", "Together these used 79 vCPU-hours and 5 s of an H100.", "These runs were for 5 cuts of its faces together."]}}